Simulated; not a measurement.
{"formula": "Cs3Mg2PaS6", "space_group": "C2/m", "property": "refractive index and optical absorption", "method": {"name": "r²SCAN+rVV10 by independent particles, moved to HSE06's gap, without excitons, local fields, phonons or spin–orbit coupling", "program": "dft", "known_error": "In our tests on 54 crystals with direct gaps over 1.2 eV, it missed the refractive index measured below the gap by 3% on average, while Abbe numbers were about a quarter too high, and absorption near the edge was often only half the measured."}, "notes": ["If p, d or f levels of Pa form a band edge, spin–orbit coupling mixes them, which can brighten a weak or forbidden transition, though not one that parity forbids, and can shrink the spread between polarisations. r²SCAN+rVV10 misplaces the f levels of Pa, so the transitions from or to them are unreliable.", "The onsets share the error of HSE06's gap. In our three tests on gaps that end in an empty f level, HSE06 without spin–orbit coupling lay 0 to 1.1 eV above the measured optical gap.", "Coordinates of k are in the reciprocal axes of the conventional cell.", "The remaining notes are on the crystal's structure and ground state.", "Few compounds of Pa have been made, so a missing competing phase is likelier than usual.", "The gap in r²SCAN+rVV10 is typically 20 to 30% too narrow, by our tests.", "With spin–orbit coupling a gap in r²SCAN+rVV10 is usually too narrow, so it needn't be nearer the real one than the gap without."], "caution": "Some of these results are doubtful; see the notes after them.", "structure": {"cell": {"a": 6.796, "b": 11.783, "c": 8.307, "beta": 105.76}, "sites": [["Cs", "2a", 0, 0, 0], ["Cs", "4g", 0, 0.33, 0], ["Mg", "4h", 0, 0.1665, 0.5], ["Pa", "2d", 0, 0.5, 0.5], ["S", "4i", 0.2283, 0, 0.6788], ["S", "8j", 0.2251, 0.3343, 0.677]], "relaxed_in": "r²SCAN+rVV10", "starting_structure": "a calculated one from the Alexandria database"}, "values": {"refractive_index_at_long_wavelengths": 2.17, "electronic_permittivity": 4.72, "refractive_index_at_589_nm": 2.27, "refractive_index_at_589_nm_by_polarisation": {"perpendicular to the ab plane": 2.23, "along a": 2.29, "along b": 2.29}, "birefringence_at_long_wavelengths": 0.037, "birefringence_at_589_nm": 0.055, "abbe_number": 16, "onset_of_direct_absorption_at_1_per_μm_eV": 3.56, "onset_above_band_gap_eV": 0.21, "onset_of_direct_absorption_at_10_per_μm_eV": 3.71, "direct_absorption_at_589_nm_per_μm": 0, "efficiency_of_an_ideal_solar_cell_0.5_μm_thick_by_direct_absorption_percent": 1.3}, "ground_state": {"method": "r²SCAN+rVV10", "program": "dft", "energy_above_hull_meV_per_atom": 19, "magnetic_order": "none"}, "notes_on_the_results": {"notes": ["Every transition is moved up by 1.02 eV, which makes the least direct gap 3.35 eV, as in HSE06. That is also its band gap.", "The transition across r²SCAN+rVV10's least direct gap, at the zone-boundary point k = (0, 1, 0.5), is weak: its Kane energy 2|p|²/m is 0.07 eV, as a mean over polarisations. The first transition at that point whose mean Kane energy is 1 eV or more lies 2.10 eV higher.", "Some polarisation reaches 1 per μm at 3.46 eV, and at 3.69 eV all of them do, a spread of 0.23 eV. The first polarisation lies along b and the last perpendicular to the ab plane, 90° apart. In between, the strongest absorption falls back to 1.0 per μm, at 3.52 eV.", "Up to 10 eV, the mean ε₂, smoothed by 0.1 eV, has peaks of 3.5 at 3.9 eV, 5.4 at 6.2 eV and 7.3 at 8.2 eV.", "Spin–orbit coupling, which is left out, narrows the least direct gap by 0.11 eV, and may move the onsets by as much."]}, "run_times": {"this_property": ["HSE06 single point with band energies (12 atoms, 30 k-points, bands at 7 k-points): 67 s on 16 vCPUs (AMD EPYC).", "r²SCAN+rVV10 single point with independent-particle optics (12 atoms, 48 k-points, 118 bands, k·p interpolation between the k-points): 1.8 min on 4 vCPUs (Intel Xeon).", "r²SCAN+rVV10 single point with independent-particle optics (12 atoms, 48 k-points, 1 k-point for the optics, 34 empty bands): 56 s on 4 vCPUs (Intel Xeon).", "Together these used 29 vCPU-minutes."]}}